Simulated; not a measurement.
{"material": "amorphous Lu₀.₆Y₀.₄O₁.₂₉N₀.₁₄ on 4H-SiC", "family": "amorphous insulators on GaN and silicon carbide", "design": {"channel": "4H-SiC", "host": "Lu", "guest": "Y", "share": 0.4, "nitrogen": 0.1}, "what": "one cell of amorphous Lu₀.₆Y₀.₄O₁.₂₉N₀.₁₄", "formula": "Lu24Y16N6O51", "method": "Quenched from the melt with the learned potential PET-MAD, which also gave the vibrations, and relaxed with its cell in r²SCAN (our DFT code). The gap with vibrations is from one snapshot, so its difference from the gap at rest is noisy. A gap is at Γ. It passes over one filled level for every 20 anions, and up to as many empty ones that are spread over fewer than ten atoms. The optical permittivity is from r²SCAN in VASP.", "check_against_measurements": {"summary": "Barriers for holes were compared with 18 photoemission values from three groups, mostly of simple oxides on GaN. A change of insulator within one group's values was 0.63 eV off, against 1.03 eV for predicting no change, but among the metal oxides alone it was hardly better than predicting no change. Barriers for electrons failed the same check (1.6 eV off, no better than no change), and oxynitrides, the interface's own dipole and the other properties are unchecked.", "properties": {"barrier for holes": {"bar": "missed, with an error in a change of 0.63 eV, where 0.5 was allowed and predicting no change gives 1.03", "least_change_taken_as_resolved": "0.65 eV"}}, "failed": {"barrier for electrons": "an error in a change of 1.63 eV, against a bar of 0.50 and 1.60 for predicting no change"}}, "known_limit": "Against 12 measured cases on GaN and SiC, ten of this method's conduction edges were within about 0.8 eV, as often high as low. MgO's was about 3 eV too low, and that of an oxide of Al and Ti 1.5 eV too high. So a change in the barrier for electrons between insulators was no better than predicting none.", "caveats": ["By our own rule, a cell is partly crystallised if its cations' strongest Bragg peak is over half a perfect crystal's. Glassy ones have 0.15 to 0.4 of it, and some lie between.", "The hybrid's gaps of these glasses can miss those of real films by about 2 eV either way. Silica's is 9.9 eV against a measured 8.9 (Afanas'ev and Stesmans, 2000), and MgO's barriers on GaN are 2.3 eV for holes and 0.1 for electrons, against a measured 1.2 and 2.8 (Supardan and colleagues, 2019)."], "quench_ps": 13.8, "partly_crystallised": false, "density_g_cm3": 7.398, "optical_permittivity_zz": 3.929, "gap_ev": {"r2scan": 2.278, "hse06": 3.054, "dielectric_dependent_pbe0": 3.804, "dielectric_dependent_pbe0_with_vibrations": 3.719}, "cations": {"Lu": {"anions_around": 5.833, "median_bond_angstrom": 2.224}, "Y": {"anions_around": 5.938, "median_bond_angstrom": 2.284}}, "largest_force_left_ev_angstrom": 0.024, "structure_from_learned_potential": {"lattice_angstrom": [[11.345, 0.0, 0.0], [0.0, 11.345, 0.0], [0.0, 0.0, 11.345]], "sites_fractional": [["O", 0.0059, 0.7461, 0.2129], ["O", 0.6178, 0.954, 0.572], ["O", 0.8063, 0.5761, 0.3753], ["O", 0.3189, 0.176, 0.576], ["Lu", 0.9251, 0.265, 0.7126], ["Y", 0.6957, 0.1286, 0.5607], ["O", 0.4692, 0.8856, 0.0929], ["Lu", 0.6366, 0.5808, 0.2661], ["Lu", 0.2069, 0.5419, 0.3531], ["O", 0.7369, 0.3709, 0.9626], ["O", 0.6464, 0.6023, 0.9141], ["Lu", 0.9158, 0.4172, 0.3774], ["O", 0.1071, 0.6832, 0.6823], ["O", 0.0976, 0.3579, 0.3759], ["O", 0.4839, 0.3452, 0.9573], ["Lu", 0.4476, 0.6104, 0.4982], ["Y", 0.6765, 0.8685, 0.3814], ["O", 0.3481, 0.9811, 0.8639], ["Lu", 0.4888, 0.9605, 0.7365], ["Y", 0.2223, 0.0703, 0.7027], ["O", 0.7967, 0.9598, 0.2448], ["O", 0.71, 0.7388, 0.1761], ["Y", 0.3932, 0.5023, 0.0604], ["N", 0.9565, 0.4291, 0.8104], ["Y", 0.639, 0.9981, 0.1295], ["Lu", 0.2471, 0.616, 0.7985], ["Y", 0.829, 0.0422, 0.8874], ["O", 0.8315, 0.83, 0.4969], ["Lu", 0.7157, 0.5241, 0.5618], ["O", 0.7652, 0.149, 0.0755], ["O", 0.586, 0.4876, 0.4324], ["Y", 0.1053, 0.0904, 0.0057], ["Y", 0.4703, 0.342, 0.3741], ["Lu", 0.3653, 0.0582, 0.1843], ["Lu", 0.8218, 0.5505, 0.8783], ["Y", 0.0112, 0.8012, 0.8228], ["Y", 0.2062, 0.3193, 0.5386], ["N", 0.9255, 0.6752, 0.9711], ["Lu", 0.9389, 0.7179, 0.3876], ["O", 0.5369, 0.9742, 0.3032], ["O", 0.2162, 0.9596, 0.1047], ["Y", 0.9681, 0.9793, 0.556], ["Lu", 0.8669, 0.8137, 0.0908], ["Lu", 0.0017, 0.5346, 0.6473], ["Lu", 0.7336, 0.8059, 0.6654], ["O", 0.5255, 0.1406, 0.7898], ["O", 0.5327, 0.4161, 0.2013], ["O", 0.2721, 0.1891, 0.0797], ["O", 0.6028, 0.4608, 0.6993], ["O", 0.8384, 0.6382, 0.6976], ["O", 0.5143, 0.1404, 0.09], ["N", 0.1679, 0.7437, 0.913], ["O", 0.4929, 0.6423, 0.1476], ["O", 0.3523, 0.9388, 0.6057], ["O", 0.5866, 0.8158, 0.7987], ["Lu", 0.8937, 0.2867, 0.0343], ["Lu", 0.4178, 0.7847, 0.2578], ["O", 0.0646, 0.171, 0.6214], ["O", 0.2349, 0.4626, 0.1833], ["Y", 0.4128, 0.0571, 0.4563], ["O", 0.4077, 0.663, 0.9173], ["N", 0.9676, 0.1875, 0.8908], ["O", 0.5576, 0.1959, 0.4612], ["O", 0.7214, 0.9008, 0.9887], ["Y", 0.1049, 0.6329, 0.0552], ["Y", 0.6181, 0.315, 0.812], ["O", 0.3669, 0.6684, 0.6612], ["O", 0.1071, 0.9207, 0.6774], ["O", 0.2271, 0.1908, 0.8517], ["O", 0.039, 0.5747, 0.4482], ["O", 0.3351, 0.1938, 0.3171], ["O", 0.8611, 0.9369, 0.7247], ["O", 0.6126, 0.6765, 0.5972], ["O", 0.3093, 0.939, 0.3293], ["O", 0.1724, 0.44, 0.689], ["O", 0.8103, 0.3233, 0.2405], ["Lu", 0.5318, 0.634, 0.7687], ["Lu", 0.8673, 0.1378, 0.2616], ["O", 0.2195, 0.4965, 0.9481], ["O", 0.0728, 0.8582, 0.434], ["N", 0.332, 0.4513, 0.4551], ["Lu", 0.186, 0.2811, 0.2226], ["O", 0.3016, 0.7012, 0.4058], ["Lu", 0.3965, 0.1707, 0.9313], ["Lu", 0.3116, 0.8357, 0.9858], ["Y", 0.2205, 0.7971, 0.5655], ["Lu", 0.6236, 0.2971, 0.0962], ["N", 0.0231, 0.1921, 0.1577], ["O", 0.8745, 0.3986, 0.5588], ["O", 0.9706, 0.9393, 0.9725], ["O", 0.756, 0.1945, 0.732], ["Lu", 0.155, 0.8621, 0.2545], ["O", 0.2527, 0.7296, 0.1617], ["O", 0.8535, 0.11, 0.4543], ["Y", 0.1329, 0.3563, 0.8569], ["Lu", 0.5926, 0.7465, 0.0129], ["O", 0.5524, 0.719, 0.3702]]}, "structure_after_r2scan": {"lattice_angstrom": [[11.458, -0.087, 0.143], [-0.087, 11.337, 0.002], [0.143, 0.002, 11.271]], "sites_fractional": [["O", 0.0015, 0.7498, 0.2141], ["O", 0.6209, 0.9539, 0.5731], ["O", 0.8067, 0.5782, 0.3775], ["O", 0.3184, 0.1769, 0.5709], ["Lu", 0.926, 0.2642, 0.7117], ["Y", 0.6959, 0.13, 0.5592], ["O", 0.467, 0.8842, 0.0925], ["Lu", 0.6363, 0.579, 0.2658], ["Lu", 0.2101, 0.5408, 0.3517], ["O", 0.7362, 0.3717, 0.96], ["O", 0.644, 0.6022, 0.9141], ["Lu", 0.9203, 0.4201, 0.3801], ["O", 0.1087, 0.6831, 0.683], ["O", 0.0993, 0.358, 0.3773], ["O", 0.4839, 0.345, 0.9533], ["Lu", 0.4467, 0.6077, 0.4998], ["Y", 0.6771, 0.8643, 0.3824], ["O", 0.3476, 0.9826, 0.8641], ["Lu", 0.4894, 0.9577, 0.7346], ["Y", 0.2241, 0.0705, 0.7013], ["O", 0.793, 0.9631, 0.2455], ["O", 0.7071, 0.7412, 0.1778], ["Y", 0.3918, 0.505, 0.0577], ["N", 0.9546, 0.4298, 0.8147], ["Y", 0.6372, 0.0004, 0.1325], ["Lu", 0.2443, 0.6147, 0.798], ["Y", 0.83, 0.0423, 0.8888], ["O", 0.8317, 0.8344, 0.4964], ["Lu", 0.7165, 0.526, 0.5596], ["O", 0.7614, 0.1542, 0.0796], ["O", 0.5865, 0.4845, 0.4342], ["Y", 0.1034, 0.0895, 0.0048], ["Y", 0.4708, 0.339, 0.3754], ["Lu", 0.3611, 0.0562, 0.1799], ["Lu", 0.8204, 0.5521, 0.8804], ["Y", 0.011, 0.8013, 0.8224], ["Y", 0.2055, 0.3179, 0.5383], ["N", 0.9242, 0.6757, 0.9743], ["Lu", 0.94, 0.7191, 0.3917], ["O", 0.5371, 0.9663, 0.3056], ["O", 0.2117, 0.9568, 0.1042], ["Y", 0.9707, 0.9833, 0.557], ["Lu", 0.8661, 0.8165, 0.0942], ["Lu", 0.0012, 0.5349, 0.6498], ["Lu", 0.7364, 0.8076, 0.6673], ["O", 0.5251, 0.1404, 0.7811], ["O", 0.5355, 0.4149, 0.2018], ["O", 0.2709, 0.1857, 0.0772], ["O", 0.6014, 0.4605, 0.6982], ["O", 0.8418, 0.642, 0.6994], ["O", 0.5111, 0.137, 0.0834], ["N", 0.1656, 0.7451, 0.9136], ["O", 0.4928, 0.6405, 0.149], ["O", 0.353, 0.9394, 0.6056], ["O", 0.5874, 0.8169, 0.8021], ["Lu", 0.8927, 0.2915, 0.0327], ["Lu", 0.4199, 0.7835, 0.2604], ["O", 0.0665, 0.17, 0.62], ["O", 0.2392, 0.4579, 0.1832], ["Y", 0.4142, 0.0552, 0.4532], ["O", 0.4041, 0.6611, 0.9185], ["N", 0.9687, 0.1885, 0.8915], ["O", 0.5603, 0.1914, 0.4558], ["O", 0.7218, 0.9031, 0.9918], ["Y", 0.1002, 0.633, 0.0551], ["Y", 0.6209, 0.3144, 0.8082], ["O", 0.3695, 0.6695, 0.6639], ["O", 0.1074, 0.922, 0.6771], ["O", 0.2271, 0.1938, 0.8479], ["O", 0.0401, 0.5757, 0.4474], ["O", 0.3361, 0.1918, 0.315], ["O", 0.8647, 0.9368, 0.726], ["O", 0.6167, 0.6781, 0.5972], ["O", 0.308, 0.9378, 0.3288], ["O", 0.1691, 0.4391, 0.689], ["O", 0.8216, 0.3281, 0.2439], ["Lu", 0.5314, 0.6333, 0.7698], ["Lu", 0.8674, 0.1422, 0.2614], ["O", 0.215, 0.4965, 0.9493], ["O", 0.0745, 0.8575, 0.4374], ["N", 0.3329, 0.451, 0.4531], ["Lu", 0.1873, 0.2786, 0.2227], ["O", 0.3044, 0.7002, 0.4087], ["Lu", 0.3947, 0.1713, 0.9256], ["Lu", 0.3108, 0.8343, 0.9857], ["Y", 0.2203, 0.7981, 0.5651], ["Lu", 0.6167, 0.2966, 0.0892], ["N", 0.0236, 0.1934, 0.1554], ["O", 0.8732, 0.4007, 0.5622], ["O", 0.9685, 0.9403, 0.9714], ["O", 0.7585, 0.1918, 0.7321], ["Lu", 0.1567, 0.8573, 0.255], ["O", 0.2514, 0.723, 0.1647], ["O", 0.8568, 0.1139, 0.456], ["Y", 0.1293, 0.3554, 0.8584], ["Lu", 0.5939, 0.7488, 0.0133], ["O", 0.5511, 0.7155, 0.3707]]}, "run_times": ["r²SCAN and HSE06 on the channel's crystal in our DFT code (8 atoms): 8 s on 16 vCPUs (Intel Xeon).", "melt, quench and vibrations of the glass with PET-MAD, 6 runs (97 atoms): 1,610 to 1,893 s each on 4 vCPUs (AMD EPYC).", "r²SCAN relaxation of the glass in our DFT code, 6 runs (97 atoms): 231 to 639 s each on 16 vCPUs (AMD EPYC, Intel Xeon).", "levels of the glass in our DFT code, once with HSE06 and twice with dielectric-dependent PBE0, 6 runs (97 atoms): 412 to 849 s each on 16 vCPUs (AMD EPYC, Intel Xeon).", "melt and quench of the insulator on the channel with PET-MAD, 10 runs (272 atoms): 753 to 1,747 s each on 16 vCPUs (AMD EPYC, Intel Xeon).", "r²SCAN relaxation of the stack in our DFT code, 10 runs (368 atoms): 267 to 894 s each on 16 vCPUs (AMD EPYC, Intel Xeon)."]}